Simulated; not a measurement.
{"formula": "BaGeO3", "space_group": "P-1", "property": "relaxed structure and formation energy", "method": {"name": "r²SCAN", "program": "dft", "known_error": "On oxides and halides in our tests, it missed measured formation enthalpies by 0.07 eV per atom and volumes by 1% on average. Its competing phases and elements may have used any of our builds. Put on one zero, their energies agreed within 0.13 meV per atom in nine of ten, but about one magnetic run in fifty ended in another state."}, "notes": ["A learned potential took the relaxation's first steps, and DFT finished it. No distortion of lower symmetry was looked for, except any that an order of spins or orbitals brings, so the crystal may be unstable against one.", "The hull is built from a list of measured and predicted phases of these elements, in the same method. Most of those were relaxed by a learned potential and then loosely by DFT, which in a few left the potential's cell as it was.", "A label such as Ba1 counts that element's sites, in the structure's order.", "The formation energy is relative to bcc Ba, diamond Ge and O₂ molecules.", "The gap in r²SCAN is typically 20 to 30% too narrow, by our tests."], "caution": "Some of these results are doubtful; see the notes after them.", "structure": {"cell": {"a": 7.509, "b": 8.056, "c": 9.485, "alpha": 106.51, "beta": 93.73, "gamma": 95.13}, "sites": [["Ba", "2i", 0.0507, 0.2577, 0.4928], ["Ba", "2i", 0.2054, 0.9403, 0.1242], ["Ba", "2i", 0.3171, 0.4816, 0.2195], ["Ge", "2i", 0.2101, 0.5582, 0.8301], ["Ge", "2i", 0.2422, 0.1508, 0.8021], ["Ge", "2i", 0.4329, 0.8036, 0.6527], ["O", "2i", 0.0195, 0.55, 0.7151], ["O", "2i", 0.0485, 0.06, 0.6847], ["O", "2i", 0.1987, 0.1694, 0.9821], ["O", "2i", 0.2101, 0.6141, 0.0182], ["O", "2i", 0.2941, 0.7124, 0.4941], ["O", "2i", 0.311, 0.3559, 0.7675], ["O", "2i", 0.3388, 0.2157, 0.3487], ["O", "2i", 0.3807, 0.7112, 0.8004], ["O", "2i", 0.4297, 0.0336, 0.7457]], "relaxed_in": "r²SCAN", "before_relaxation": {"source": "a calculated one from the Alexandria database", "space_group": "P-1", "cell": {"a": 7.606, "b": 8.188, "c": 9.605, "alpha": 106.35, "beta": 94.38, "gamma": 94.5}, "sites": [["Ba", "2i", 0.0488, 0.2549, 0.4936], ["Ba", "2i", 0.2065, 0.9401, 0.1265], ["Ba", "2i", 0.3109, 0.48, 0.2177], ["Ge", "2i", 0.214, 0.5552, 0.8267], ["Ge", "2i", 0.2411, 0.1473, 0.8038], ["Ge", "2i", 0.434, 0.8008, 0.6492], ["O", "2i", 0.0224, 0.5482, 0.7121], ["O", "2i", 0.0473, 0.0595, 0.6855], ["O", "2i", 0.1966, 0.1663, 0.9829], ["O", "2i", 0.2158, 0.6168, 0.0146], ["O", "2i", 0.2959, 0.7178, 0.4896], ["O", "2i", 0.312, 0.3502, 0.7678], ["O", "2i", 0.3369, 0.2152, 0.3505], ["O", "2i", 0.3882, 0.6978, 0.7914], ["O", "2i", 0.4287, 0.0278, 0.7502]]}}, "values": {"formation_energy_eV_per_atom": -2.45, "energy_above_hull_meV_per_atom": 51, "cohesive_energy_eV_per_atom": 5.34, "band_gap_eV": 4.08, "gap_is_direct": false, "least_direct_gap_eV": 4.14, "density_g_per_cm3": 4.71, "volume_Å3_per_atom": 18.18, "magnetic_order": "none", "dimensions_of_bonding": 3, "is_polar": false, "nearest_neighbours_Å": {"Ge–O": 1.71, "Ba–O": 2.54}, "neighbours": {"Ba1 and Ba3": "7 O at 2.56 to 3.02 Å", "Ba2": "7 O (6 at 2.54 to 3.10 and 1 at 3.51 Å) and 3 Ge (1 at 3.45, 1 at 3.52 and 1 at 3.53 Å) [1 more O at 3.88 Å]", "Ge1, Ge2 and Ge3": "4 O at 1.71 to 1.82 Å [GeO₄ tetrahedron, angles 100 to 122°]", "O1, O2 and O7": "1 Ge at 1.73 to 1.74 Å and 3 Ba at 2.63 to 2.88 Å", "O3": "1 Ge at 1.73 Å and 3 Ba (1 at 2.58, 1 at 2.88 and 1 at 3.10 Å)", "O4 and O5": "1 Ge at 1.71 Å and 2 Ba at 2.54 to 2.76 Å", "O6": "2 Ge at 1.81 and 1.82 Å (127° apart) and 2 Ba at 2.96 and 3.02 Å", "O8": "2 Ge at 1.79 and 1.81 Å (137° apart) and 2 Ba at 2.85 and 3.51 Å", "O9": "2 Ge at 1.79 and 1.82 Å (129° apart) and 1 Ba at 2.90 Å"}, "shortest_distances_of_other_pairs_Å": {"Ge–Ge": 3.25}, "lowest_mixture_of_other_formulas": [{"formula": "Ba2GeO4", "space_group": "P2_1/c", "share_of_atoms": 0.6, "formation_energy_eV_per_atom": -2.717, "structure_is_from": "the Materials Project"}, {"formula": "BaGe4O9", "space_group": "P321", "share_of_atoms": 0.4, "formation_energy_eV_per_atom": -2.097, "structure_is_from": "the Materials Project"}], "energy_above_that_mixture_meV_per_atom": 19}, "measured": ["Measured on BaGeO3 (hexagonal): density 4.73 g/cm³."], "notes_on_the_results": {"notes": ["Through its 7 O, Ba1 shares edges with 5 Ba and 2 Ge, and corners with 2 Ba and 4 Ge. Through its 7 O, Ba2 shares edges with 3 Ba and 3 Ge, and corners with 4 Ba and 3 Ge. Through its 7 O, Ba3 shares edges with 3 Ba and 2 Ge, and corners with 4 Ba and 5 Ge. Through its 4 O, Ge1 shares edges with 3 Ba, and corners with 3 Ba and 2 Ge (Ge–O–Ge 127 to 137°). Through its 4 O, Ge2 shares edges with 2 Ba, and corners with 5 Ba and 2 Ge (Ge–O–Ge 127 to 129°). Through its 4 O, Ge3 shares edges with 2 Ba, and corners with 4 Ba and 2 Ge (Ge–O–Ge 129 to 137°).", "The crystal lies 51 meV per atom above another structure of this formula, one from OQMD in space group C2/c. That structure has a formation energy of −2.502 eV per atom and 18.3 Å³ per atom, and is listed with 30 atoms in its primitive cell. On its own mesh of k-points, that structure's gap is 4.3 eV in r²SCAN.", "Another structure of this formula, one from the Materials Project in space group P2_12_12_1, lies 37 meV per atom below the crystal.", "No moments survive from a start with parallel spins.", "The band gap is indirect, from the zone-boundary point k = (0.5, −0.5, 0.5) to Γ. The least direct gap lies at Γ. Here k is in the reciprocal axes of the conventional cell."]}, "run_times": {"relaxation_and_ground_state": ["The learned potential PET-MAD, first guess at the structure, which DFT may not use (30 atoms): 12 s on 4 vCPUs (Intel Xeon).", "r²SCAN single point, 2 runs (30 atoms): 10 s (18 k-points, spin-polarised) and 20 s (75 k-points) on 16 vCPUs (AMD EPYC).", "r²SCAN relaxation (30 atoms, 18 k-points, 7 steps): 15 s on 16 vCPUs (AMD EPYC).", "r²SCAN single point with band energies, 2 runs (30 atoms, 18 k-points): 15 s (bands at 30 k-points) and 27 s (bands at 79 k-points) on 16 vCPUs (AMD EPYC).", "Together these used 24 vCPU-minutes."]}}